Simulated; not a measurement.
{"material": "amorphous Ni₄₄Pt₃₁P₂₅", "nominal_atomic_percent": {"Ni": 44.0, "P": 25.0, "Pt": 31.0}, "how_its_cells_were_made": "The learned potential PET-MAD-S 1.6 cooled 6 melts of about 100 atoms (starting temperature 1600 to 1800 K) at 17 to 19 K/ps, with its pressure corrected to DFT's, to 45% of their starting temperature, and then to 300 K in a few ps. VASP, in r²SCAN at one k-point, without spin, then relaxed each glass's atoms and volume at 0 K. So fast a quench leaves more disorder than a real glass has, and the composition may really crystallise or unmix.", "cell": "Number 3 of 6. One cell's values scatter about the glass's.", "atoms_in_the_cell": {"Ni": 43, "P": 24, "Pt": 30}, "structure": {"method": "A learned potential's quench, relaxed in r²SCAN by VASP.", "cubic_cell_side_angstrom": 10.76, "positions_angstrom": {"Ni": [[0.46, 3.42, 0.51], [8.89, 7.96, 3.83], [0.68, 9.54, 8.63], [10.61, 6.29, 0.34], [9.0, 10.67, 8.27], [0.08, 6.61, 3.03], [3.69, 9.52, 4.93], [5.98, 0.32, 4.64], [2.51, 7.23, 3.89], [4.52, 2.26, 1.2], [5.83, 5.71, 5.88], [8.04, 6.71, 5.85], [9.66, 4.9, 6.51], [8.07, 1.37, 10.16], [9.58, 8.4, 1.49], [2.16, 1.61, 2.07], [2.26, 4.57, 9.9], [4.73, 9.78, 8.67], [3.19, 6.69, 10.72], [8.51, 9.57, 5.75], [1.47, 0.62, 10.67], [2.05, 2.44, 6.9], [9.02, 5.09, 4.07], [2.68, 9.19, 10.08], [7.31, 4.49, 10.4], [0.33, 8.68, 4.9], [1.32, 4.67, 7.63], [4.87, 6.26, 3.75], [6.05, 8.29, 10.24], [1.69, 10.24, 3.44], [4.25, 0.37, 2.89], [10.27, 0.43, 4.82], [9.9, 10.31, 10.61], [9.48, 3.29, 9.31], [6.64, 1.56, 2.39], [8.23, 10.44, 3.38], [3.58, 5.91, 7.98], [1.67, 5.23, 1.59], [6.84, 0.6, 7.08], [8.81, 8.36, 9.69], [4.7, 7.86, 6.95], [3.04, 2.11, 9.48], [6.9, 7.96, 2.39]], "P": [[0.17, 4.89, 9.44], [8.01, 0.87, 5.27], [10.33, 9.63, 3.1], [6.14, 9.97, 2.69], [5.22, 9.93, 6.42], [4.2, 7.72, 9.12], [7.47, 4.95, 7.1], [0.23, 8.43, 10.49], [2.58, 0.11, 8.66], [2.67, 3.28, 0.79], [6.51, 2.67, 0.44], [7.09, 6.3, 3.9], [10.32, 4.65, 2.2], [7.55, 6.78, 10.53], [7.08, 10.28, 9.33], [10.18, 1.65, 10.57], [3.46, 6.25, 2.11], [4.94, 2.31, 3.73], [2.66, 10.31, 1.42], [3.68, 6.42, 5.58], [10.14, 6.7, 5.19], [0.39, 3.34, 5.96], [3.35, 3.75, 8.12], [10.39, 10.02, 6.7]], "Pt": [[3.46, 3.97, 3.07], [6.47, 4.18, 3.09], [5.59, 1.38, 9.46], [6.15, 2.84, 5.6], [1.28, 5.43, 5.17], [9.3, 2.24, 6.69], [0.4, 1.35, 8.45], [10.41, 0.97, 2.13], [2.84, 1.61, 4.6], [0.65, 3.13, 3.67], [8.67, 2.51, 3.91], [8.73, 3.07, 1.29], [6.14, 6.21, 8.6], [2.1, 7.78, 6.49], [4.19, 1.13, 7.13], [4.81, 4.09, 9.95], [3.73, 4.14, 5.86], [6.26, 8.41, 4.89], [7.56, 9.98, 0.84], [8.36, 5.93, 1.71], [1.61, 8.18, 1.6], [1.8, 10.56, 6.38], [1.29, 6.98, 8.96], [4.78, 10.3, 0.52], [7.11, 8.66, 7.64], [9.97, 7.82, 7.25], [7.21, 3.03, 8.17], [5.55, 6.14, 1.07], [4.24, 8.52, 2.49], [8.92, 5.84, 8.87]]}}, "density": {"method": "The volume that VASP's r²SCAN gave after the learned potential's quench.", "known_error": "Against 31 measured amorphous metals it was 3% high on average, and its root-mean-square error in a change was 9%.", "g_per_cm3": 12.2}, "resistivity": {"method": "Calculated by the Kubo–Greenwood formula, in r²SCAN without spin, by our plane-wave PAW DFT code, at 500 eV on a shifted 3×3×3 mesh. The formula's delta function is broadened to a half-width of 0.1 eV at 1/e of its height. The conductivity is averaged over the axes. The structure is VASP's relaxed one, with no thermal motion, so the temperature enters only by the Fermi function. Spin–orbit coupling, localisation beyond the cell, and a real sample's impurities, voids and surfaces are left out.", "known_error": "It narrowly missed our bar on 93 measured amorphous metals with under 40% of Mn, Fe and Co. It was about 10% low on average, and the root-mean-square error of the logarithm was 26% (32% among films), against 53% for one constant. By a split made afterwards, the 71 that are based on transition metals give 21% against 28%, with 83% of clearly different pairs in the right order, where our bar is 85%. All ten that measure over 300 µΩ cm came out at 0.4 to 0.7 of that. Only one of the 93 held nitrogen, and none was a boride or phosphide of an early transition metal.", "cautions": ["Some of these results are doubtful; see the notes after them."], "at_300_k_microohm_cm": 136.0, "at_other_broadenings_microohm_cm": {"0.05 eV": 142.0, "0.2 eV": 145.0, "0.4 eV": 153.0}, "notes_on_the_results": {"cautions": ["In this cell, the program found no broadening at which the conductivity is level at 300 K.", "Among the checked alloys that were calculated at 100 to 200 µΩ cm, one constant did as well as this method (22%), so a small difference from another such alloy may not be real."]}}, "density_of_states": {"method": "Our sums over the same levels, in r²SCAN without spin, by our plane-wave PAW DFT code, each broadened by exp(−x²/s²) with s = 0.15 eV, and counting both spins.", "known_error": "It wasn't checked against measurements. A measured Sommerfeld coefficient is larger than the bare one, by the electrons' coupling to vibrations and spins.", "at_the_fermi_level_per_ev_and_atom": 0.52}, "run_times": ["r²SCAN ground state and Kubo–Greenwood sums in our DFT code (97 atoms): 223 s on 16 vCPUs (AMD EPYC)."]}